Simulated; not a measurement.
{"formula": "CeTeCl", "space_group": "P4/nmm", "property": "band gap", "method": {"name": "HSE06, without phonons or spin–orbit coupling", "program": "dft", "known_error": "We have no test on such magnets, and in our tests on 44 magnetic insulators of 3d metals HSE06 missed the measured gap by 0.7 eV on average."}, "notes": ["Spin–orbit coupling, which is left out, may narrow this gap.", "In our tests on 257 tellurides, it took 0.2 eV off the gap in the median, and up to 0.6.", "HSE06 with spin–orbit coupling isn't set up here for magnets.", "The remaining notes are on the crystal's structure and ground state.", "r²SCAN leaves the 4f electron of trivalent Ce at the Fermi level, which can make an insulator a metal. A partly filled 4f shell has several states in r²SCAN, and a calculation can end in one that is up to 0.1 eV per atom above the lowest.", "r²SCAN+rVV10 can choose the wrong magnetic order, or give one to a crystal that really has none."], "caution": "Some of these results are doubtful; see the notes after them.", "values": {"band_gap_eV": 1.18, "gap_type": null, "least_direct_gap_eV": null, "band_gap_with_spin_orbit_eV": null}, "structure": {"origin_choice": 2, "cell": {"a": 4.493, "c": 8.219}, "sites": [["Ce", "2c", 0.25, 0.25, 0.2405], ["Te", "2c", 0.25, 0.25, 0.6381], ["Cl", "2a", 0.75, 0.25, 0]], "relaxed_in": "r²SCAN+rVV10", "starting_structure": "a calculated one from the Materials Project"}, "ground_state": {"method": "r²SCAN+rVV10", "program": "dft", "energy_above_hull_meV_per_atom": 0, "band_gap_eV": 0.69, "magnetic_order": "antiferromagnetic", "kind_of_order_is_decided_in_this_method": false}, "notes_on_the_results": {"notes": ["Whether the gap is direct is left open, since the calculated cell, of 12 atoms, is nearly 2 copies of a smaller one, whose bands it folds together.", "HSE06's state is the lower of two that were found with the d or f orbitals filled differently, by 372 meV per atom.", "The remaining notes are on the crystal's structure and ground state.", "The magnetic order is undecided, since the lowest states are too close to rank with confidence.", "The gap depends on the order: in r²SCAN+rVV10 and on the same k-points, another state, with a net moment of 1.0 μB per formula unit, has a gap that is 0.09 eV narrower."]}, "run_times": {"this_property": ["HSE06 single point, 2 runs (12 atoms, 32 k-points, spin-polarised): 3.6 to 4.8 min each on 16 vCPUs (AMD EPYC).", "PBEsol+U single point, 2 runs (12 atoms, 8 k-points, spin-polarised): 15 to 27 s each on 4 vCPUs (AMD EPYC).", "PBEsol+U search for the lowest filling of the orbitals (12 atoms, 8 k-points, spin-polarised, light settings): 59 s on 4 vCPUs (AMD EPYC).", "Together these used 2.3 vCPU-hours."]}}